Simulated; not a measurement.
{"formula": "CePtZn", "space_group": "Pnma", "property": "plasma frequency and Fermi velocity", "method": {"name": "r²SCAN", "program": "The DFT code and BoltzTraP2 26.3.1", "known_error": "In our tests on 28 metals, its plasma frequencies missed the measured ones by 13% in the median and were mostly too high, most of all in the magnets Fe and FeSn, at 1.7 and 2.6 times the measured."}, "notes": ["BoltzTraP2 interpolated the bands from 2520 irreducible k-points. The sums over the Fermi surface are at 300 K, without spin–orbit coupling. The plasma frequency is Drude's, unscreened. All electrons are taken to have one mean free path λ, which isn't calculated. Correlations that make electrons heavier are left out.", "These are the figures of the magnetic order that is given, and can change much with that order.", "Where Ce's 4f states lie at the Fermi level, their correlation can make the real velocity and plasma frequency far lower.", "The remaining notes are on the crystal's structure and ground state.", "r²SCAN leaves the 4f electron of trivalent Ce at the Fermi level, which can make an insulator a metal. A partly filled 4f shell has several states in r²SCAN, and a calculation can end in one that is up to 0.1 eV per atom above the lowest.", "r²SCAN can give a metal moments that are too large, or that the real one lacks, and can choose the wrong order."], "caution": "The crystal's structure or ground state is in some doubt; see the notes after the results.", "structure": {"cell": {"a": 7.047, "b": 4.337, "c": 8.084}, "sites": [["Ce", "4c", 0.0327, 0.25, 0.1934], ["Pt", "4c", 0.2642, 0.25, 0.8889], ["Zn", "4c", 0.1477, 0.25, 0.5675]], "relaxed_in": "r²SCAN", "starting_structure": "a calculated one from the Materials Project"}, "values": {"plasma_frequency_eV": 3.05, "rms_fermi_velocity_1e5_m_per_s": 2.23, "resistivity_times_mean_free_path_1e-16_ohm_m2": 15.8, "lowest_plasma_frequency_eV": 2.19, "highest_plasma_frequency_eV": 3.64, "resistivity_times_mean_free_path_along_best_axis_1e-16_ohm_m2": 11.5, "resistivity_times_mean_free_path_along_worst_axis_1e-16_ohm_m2": 24.8, "spin_polarisation_of_current_percent": -36}, "ground_state": {"method": "r²SCAN", "program": "dft", "energy_above_hull_meV_per_atom": 0, "magnetic_order": "ferromagnetic", "kind_of_order_is_decided_in_this_method": false}, "notes_on_the_results": {"notes": ["The plasma frequency is 3.64 eV along b, 3.14 along a and 2.19 along c, with a root mean square of 3.05.", "The resistivity times λ is 11.5 × 10⁻¹⁶ Ω m² along b, 16.1 along a and 24.8 along c, with a harmonic mean of 15.8.", "The mean plasma frequency is 1.72 eV for the majority spin and 2.52 eV for the minority spin, which add in squares. In these sums the two spins have 1.12 and 0.35 states per eV and atom, with root-mean-square velocities of 1.45 and 3.76 × 10⁵ m/s. With one relaxation time, the current's spin polarisation is 36%, in favour of the minority spin.", "The remaining notes are on the crystal's structure and ground state.", "Learned potentials relaxed some other structures of this formula and put them higher, and DFT didn't calculate them, so one may still be lower.", "The magnetic order is undecided, since the lowest states are too close to rank with confidence."]}, "run_times": {"this_property": ["r²SCAN single point with band energies, 14 runs (12 atoms, 360 k-points, spin-polarised): from 6.3 min (bands at 500 k-points) to 9.0 min (bands at 504 k-points) on 16 vCPUs (AMD EPYC), summing to 1.7 h.", "BoltzTraP2, band interpolation and Boltzmann transport, 5 runs (12 atoms): from 4 s (21 bands, 69 irreducible k-points) to 54 s (22 bands, 2,520 irreducible k-points) on 4 vCPUs (AMD EPYC), summing to 82 s.", "Together these used 28 vCPU-hours."]}}